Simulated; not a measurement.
{"formula": "Li3Pd4Sb", "space_group": "I4/mmm", "property": "plasma frequency and Fermi velocity", "method": {"name": "r²SCAN", "program": "The DFT code and BoltzTraP2 26.3.1", "known_error": "In our tests on 28 metals, its plasma frequencies missed the measured ones by 13% in the median and were mostly too high, most of all in the magnets Fe and FeSn, at 1.7 and 2.6 times the measured."}, "notes": ["BoltzTraP2 interpolated the bands from 444 irreducible k-points. The sums over the Fermi surface are at 300 K, without spin–orbit coupling. The plasma frequency is Drude's, unscreened. All electrons are taken to have one mean free path λ, which isn't calculated. Correlations that make electrons heavier are left out."], "structure": {"cell": {"a": 4.43, "c": 11.736}, "sites": [["Li", "2a", 0, 0, 0], ["Li", "4e", 0, 0, 0.2457], ["Pd", "8g", 0, 0.5, 0.129], ["Sb", "2b", 0, 0, 0.5]], "relaxed_in": "r²SCAN", "starting_structure": "a calculated one from the Alexandria database"}, "values": {"plasma_frequency_eV": 5.19, "rms_fermi_velocity_1e5_m_per_s": 7.41, "resistivity_times_mean_free_path_1e-16_ohm_m2": 14.5, "lowest_plasma_frequency_eV": 4.93, "highest_plasma_frequency_eV": 5.32, "resistivity_times_mean_free_path_along_best_axis_1e-16_ohm_m2": 13.1, "resistivity_times_mean_free_path_along_worst_axis_1e-16_ohm_m2": 18.8}, "ground_state": {"method": "r²SCAN", "program": "dft", "energy_above_hull_meV_per_atom": 7, "magnetic_order": "none"}, "notes_on_the_results": {"notes": ["The plasma frequency is 5.32 eV in the ab plane and 4.93 along c, with a root mean square of 5.19. On their own k-mesh, these sums have 0.27 states per eV and atom at the Fermi level.", "The resistivity times λ is 13.1 × 10⁻¹⁶ Ω m² in the ab plane and 18.8 along c, with a harmonic mean of 14.5."]}, "run_times": {"this_property": ["r²SCAN single point with band energies, 2 runs (8 atoms, 400 k-points): 9 s (bands at 87 k-points) and 25 s (bands at 180 k-points) on 4 vCPUs (Intel Xeon).", "r²SCAN single point with band energies, 3 runs (8 atoms, 400 k-points): from 11 s (bands at 444 k-points) to 13 s (bands at 320 k-points) on 16 vCPUs (Intel Xeon), summing to 35 s.", "BoltzTraP2, band interpolation and Boltzmann transport, 3 runs (8 atoms, 5 bands): from 8 s (87 irreducible k-points) to 18 s (444 irreducible k-points) on 4 vCPUs (AMD EPYC), summing to 35 s.", "Together these used 14 vCPU-minutes."]}}